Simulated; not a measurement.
{"step": "HCOOH* → COOH* + H*", "face": "Ir(100)", "about": "Part of a network of reactions for the thermal atomic layer deposition of Ir on itself. The slab was cut from the crystal at rev-vdW-DF2's lattice (a = 3.859 Å), and is 7.7 Å thick, with its lowest 60% of atoms held. In rev-vdW-DF2 its surface energy is 22% above that of the lowest face that was tried, (111). In rev-vdW-DF2's tests of this slab with Cl, CO and an adatom, a finer k-mesh than the energies' moved an energy of adsorption by up to 0.009 eV (0.5%), a wider cell (where the site was the same) by 0.02 eV (0.9%), and more held layers by 0.06 eV (3.3%), where the percentages are of those energies' mean size. This face is as it was cut. A real clean Ir(100) takes on a denser, nearly hexagonal top layer, which many adsorbates undo, and which wasn't calculated.", "method": "Plane-wave PAW DFT in our DFT code. rev-vdW-DF2 made the structures and vibrations, from starts that learned potentials proposed, and r²SCAN+rVV10, optB88-vdW and RPBE are single points on those structures. optB88-vdW is close kin to rev-vdW-DF2, so their agreement shows little, and RPBE has no dispersion, so it binds large fragments too weakly. A star marks what is adsorbed. Each fragment is alone in its cell on a clean face, where a film that grows is crowded and rough. Energies are electronic, with no zero-point energy unless they say so. The slab is Ir80, with its lowest 48 atoms held, in a cell of 1.19 nm² by 25 Å, with a dipole correction. Its k-mesh is 2×2 shifted for structures and 3×3 shifted for energies, which are extrapolated from a Gaussian smearing of 0.2 eV. Each energy had a search for lower electronic states. rev-vdW-DF2's also tested for a magnet, and the other methods have spin only where it found one. Wavenumbers are with the slab held still, so by the reduced mass the stretch of a bond to one of its atoms is too low, by up to about half where that atom is much the lighter. Reactants and products are each at their lowest found, and apart, from runs that aren't among those timed here. Free molecules and solids were relaxed in rev-vdW-DF2 too, in cells and meshes of their own, and each method has one cutoff for them and the slab. Atoms count as bonded within 1.22 times the sum of their covalent radii plus 0.1 Å, and hollows of different stacking aren't told apart.", "search": "The learned potential PET-MAD began 18 scans and 40 guesses with the bonds half made, and refined the lowest, which it also tried at 24 other places. Another learned potential climbed from 32 copies of the lowest tops. DFT tried 4 of the lowest paths, and a lower one may exist. Moves between sites and conformers are taken to be faster than the step. One calculator jumped between all these structures, which is the likely cause of any warning on its trajectory's energy.", "known_errors": ["Against 15 barriers of small molecules on Ru, Rh, Ir and NiAl, derived from measurements (three are those of functionals that match molecular beams, one of them RPBE), the mean absolute error was 0.41 eV (46% of the mean size) in rev-vdW-DF2, 0.50 (55%) in r²SCAN+rVV10, 0.35 (39%) in optB88-vdW and 0.16 (18%) in RPBE. On average rev-vdW-DF2 put the 7 from the gas 0.56 eV (77%) too low, the 5 splittings on the surface 0.29 eV (31%) too low and the 3 recombinations 0.28 eV (22%) too high. In rev-vdW-DF2, 29 differences between them of over 0.2 eV (0.87 on average) were 58% off, and 86% had the right sign. So rev-vdW-DF2 missed our pass mark (0.2 eV and 25%, with differences under 50% off and 85% right in sign). RPBE met it. Trends between faces are barely tested. No measured case had a halogen, a precursor or a large ligand, or was on Mo or a silicide.", "A random 162 steps were searched again on PET-MAD alone, about three times as hard and from another seed. In rev-vdW-DF2 its top was over 0.1 eV lower (about 14% of a typical barrier) in 24, and that much higher in 11. Only 10 of the lower ones were converged saddles that lead to the products, and those were at most 0.5 eV lower.", "As a test of the program alone, VASP made r²SCAN+rVV10 single points on the same structures for 1099 steps of smaller fragments without spin. Its barriers differed from our DFT code's by a mean 0.004 eV (0.6% of their mean size), and by at most 0.03."], "outcome": "The top is a saddle that was converged on DFT's forces, with a negative curvature along its mode. DFT relaxations from its two sides gave the structures before and after it. Those could stop at 0.05 eV/Å, so either may be a shelf and no true minimum.", "top_above_the_reactants_eV": {"rev-vdW-DF2": 0.38, "r²SCAN+rVV10": 0.36, "optB88-vdW": 0.44, "RPBE": 0.53, "range": "0.17 eV, 40% of their mean size (0.08 eV without RPBE)"}, "top_above_the_free_molecule_eV": {"rev-vdW-DF2": -0.47, "r²SCAN+rVV10": -0.69, "optB88-vdW": -0.43, "RPBE": 0.33, "range": "1.02 eV, 212% of their mean size (0.26 eV without RPBE)", "signs": "differ, but only by RPBE's"}, "reaction_energy_eV": {"rev-vdW-DF2": -0.95, "r²SCAN+rVV10": -1.14, "optB88-vdW": -0.88, "RPBE": -0.8, "range": "0.34 eV, 36% of their mean size (0.26 eV without RPBE)", "signs": "agree"}, "rates": {"about": "By transition-state theory, at kT/h over the highest in free energy of the top and the two sides, with no tunnelling, diffusion or count of equivalent paths. Where two fragments meet, a constant is per site, and is to be multiplied by both coverages. The adsorbate's atoms vibrate harmonically on a rigid slab, with imaginary modes and those under 50 cm⁻¹ raised to that, which understates the entropy of what is loosely bound.", "°C": [200, 300, 400], "forward": {"rev-vdW-DF2_zero_point_change_to_the_top_eV": -0.08, "rev-vdW-DF2_prefactor_over_the_top_at_300_°C_per_s": "1.4e+12", "log10_rate_constant_per_s": {"rev-vdW-DF2": [8.9, 9.5, 9.9], "r²SCAN+rVV10": [9.1, 9.7, 10.1], "optB88-vdW": [8.3, 9.0, 9.5], "RPBE": [7.3, 8.2, 8.8], "range": [1.8, 1.5, 1.3], "range_without_RPBE": [0.8, 0.7, 0.6]}}, "backward": {"rev-vdW-DF2_zero_point_change_to_the_top_eV": 0.01, "rev-vdW-DF2_prefactor_over_the_top_at_300_°C_per_s": "9.3e+12", "log10_rate_constant_per_s": {"rev-vdW-DF2": [-1.5, 1.1, 2.9], "r²SCAN+rVV10": [-3.2, -0.4, 1.6], "optB88-vdW": [-1.3, 1.2, 3.0], "RPBE": [-1.4, 1.2, 2.9], "range": [1.9, 1.6, 1.4], "range_without_RPBE": [1.9, 1.6, 1.4]}}, "from_the_gas": {"about": "Of an ideal gas that is trapped at every collision, and then either leaves or takes this step, on 15 sites a nm².", "collisions_per_site_and_s_at_10_Pa": [12000.0, 11000.0, 10000.0], "log10_chance_per_collision": {"rev-vdW-DF2": [0.0, -0.2, -0.5], "r²SCAN+rVV10": [0.0, 0.0, 0.0], "optB88-vdW": [-0.1, -0.3, -0.7], "RPBE": [-7.4, -6.8, -6.3], "range": [7.4, 6.8, 6.3], "range_without_RPBE": [0.1, 0.3, 0.7]}}}, "in_rev-vdW-DF2": {"apart": {"HCOOH*": "O to 1 Ir", "H*": "H to 2 Ir", "COOH*": "O to 1 Ir; C to 1 Ir"}, "along_the_path": {"before": {"eV_against_the_top_on_the_structures_mesh": -0.11, "parting_C2–H3_Å": 1.11, "bonded": "O to 1 Ir; C to 1 Ir"}, "top": {"eV_against_the_top_on_the_structures_mesh": 0.0, "parting_C2–H3_Å": 1.18, "bonded": "O to 1 Ir; C to 1 Ir"}, "after": {"eV_against_the_top_on_the_structures_mesh": -1.02, "parting_C2–H3_Å": 2.34, "bonded": "O to 1 Ir; C to 1 Ir; H to 2 Ir"}}, "at_the_top": {"bonds_to_the_slab_Å": {"O1–Ir(s)": [2.07], "C2–Ir(s)": [2.14]}, "own_bonds_Å": {"O1–C2": 1.3, "C2–H3": 1.18, "C2–O4": 1.35, "O4–H5": 0.98}, "bader_charge_e": -0.24, "bader_charges_e": {"O1": -1.02, "C2": 1.16, "H3": 0.09, "O4": -1.05, "H5": 0.58}, "work_function_eV": {"clean": 5.81, "with_it": 5.4}, "d_band_centre_of_the_bonded_atoms_when_clean_eV": -2.02, "largest_move_of_a_slab_atom_Å": 0.1, "wavenumbers_cm-1": "348i 59 127 170 235 323 434 629 732 1050 1094 1247 1321 2080 3579", "structure_Å": "O1 0.00 0.00 2.04; C2 1.30 -0.09 2.04; H3 1.75 -1.16 1.83; O4 1.96 0.53 3.05; H5 1.34 1.15 3.48; Ir(s) -0.67 -0.12 0.08; Ir(s) 2.13 -0.08 0.08"}}, "notes": ["No barrier was sought between the gas and its adsorbed state."], "run_times": ["a search for a fragment's poses with the learned potential PET-MAD (85 atoms): 775 s on 16 vCPUs (Intel Xeon).", "a search for a step's saddles with the learned potential PET-MAD (85 atoms): 1,600 s on 16 vCPUs (AMD EPYC).", "rev-vdW-DF2 search for a saddle and its ends in our DFT code, with the learned potential PET-MAD choosing the steps, 2 runs (85 atoms): 505 to 1,484 s each on 16 vCPUs (AMD EPYC, Intel Xeon).", "rev-vdW-DF2 relaxation of a slab in our DFT code (80 atoms): 58 s on 16 vCPUs (Intel Xeon).", "rev-vdW-DF2 single point on a slab in our DFT code, with a search for lower electronic states, 3 runs (80 to 85 atoms): 29 to 800 s each on 16 vCPUs (AMD EPYC, Intel Xeon).", "r²SCAN+rVV10 single point on a slab in our DFT code, with a search for lower electronic states, 2 runs (80 to 85 atoms): 193 to 202 s each on 16 vCPUs (AMD EPYC).", "optB88-vdW single point on a slab in our DFT code, with a search for lower electronic states, 2 runs (80 to 85 atoms): 49 to 86 s each on 16 vCPUs (AMD EPYC).", "RPBE single point on a slab in our DFT code, with a search for lower electronic states, 2 runs (80 to 85 atoms): 55 to 56 s each on 16 vCPUs (AMD EPYC).", "searches for saddles and their ends with a learned potential, and not DFT (85 atoms): 23 s on one shared H100.", "rev-vdW-DF2 force constants of an adsorbate by finite differences in our DFT code (85 atoms): 1,246 s on 16 vCPUs (Intel Xeon)."]}